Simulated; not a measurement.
{"formula": "NaZnCrCl6", "space_group": "P-31c", "property": "magnetic ordering temperature, exchange couplings and magnons", "method": {"name": "r²SCAN+U (U = 1 eV on Cr) fit to collinear orders' energies, with a classical Monte Carlo", "program": "The DFT code and UppASD 6.0.2", "known_error": "On oxides and fluorides with a U it was mostly too low, and came within a quarter of the measured ordering temperature for 7 of 9 in our first test but only 1 of 11 in a second, where it gave 0.1 to 2 times the measured one, and it was far too high for a ferromagnetic iodide."}, "notes": ["These values belong to the calculated collinear order, which may well not be the real one, and another order would have others.", "The couplings are from the energies of collinear orders, with the relaxed crystal held. 9 runs were made, in cells of up to 36 atoms. The k-meshes have 12 to 32 points.", "The model leaves out anisotropy, which can hold a collinear order against a small gain.", "The Curie–Weiss temperature is much rougher than an ordering temperature, and can have the wrong sign where couplings compete.", "A coupling's neighbours are the number of such pairs that an atom of its first site has, on average.", "With the same couplings, quantum spins S would have mean-field and Curie–Weiss temperatures (S + 1)/S times as large as these classical ones.", "With a U the couplings and magnons may still be too strong. Classical spins order too low, which can hide that in the temperature.", "The remaining notes are on the crystal's structure and ground state.", "In our tests on five chlorides and bromides, the gap in r²SCAN with a U was up to 1.5 eV too narrow.", "r²SCAN+U can choose the wrong magnetic order, or give one to a crystal that really has none."], "caution": "Some of these results are doubtful; see the notes after them.", "values": {"neel_temperature_K": null, "mean_field_temperature_K": null, "curie_weiss_temperature_K": -1.5, "model_keeps_the_order": false, "magnon_bandwidth_meV": null, "mean_spins_with_what_they_induce_μB": {"Cr": 3.0}, "chief_couplings": [{"pair": "Cr–Cr", "distance_Å": 6.22, "neighbours": 6, "spins": "67% opposed", "J_meV": -0.1}, {"pair": "Cr–Cr", "distance_Å": 7.09, "neighbours": 6, "spins": "33% opposed", "J_meV": 0.04}]}, "structure": {"cell": {"a": 6.216, "c": 12.223}, "sites": [["Na", "2b", 0, 0, 0], ["Zn", "2c", "1/3", "2/3", 0.25], ["Cr", "2d", "2/3", "1/3", 0.25], ["Cl", "12i", 0.0114, 0.3676, 0.639]], "relaxed_in": "r²SCAN+U (U = 1 eV on Cr)", "starting_structure": "a calculated one from the Alexandria database"}, "ground_state": {"method": "r²SCAN+U", "program": "dft", "energy_above_hull_meV_per_atom": 21, "magnetic_order": "antiferromagnetic", "kind_of_order_is_decided_in_this_method": false}, "notes_on_the_results": {"notes": ["They are fitted to E = −Σ J e·e over pairs of unit vectors, so a positive J favours parallel spins. There are 2 couplings, out to 7.1 Å, which take in those of longer bonds. The fit misses the energies by 0.01 meV per spin, where those energies span 0.57 meV per spin.", "All of one atom's couplings add up to: Cr +0.29 meV. In such a sum each counts as positive where it favours this order. In the model, parallel spins lie 0.34 meV per spin above this order, with the structure held.", "Cooled in UppASD, the model ends in a spiral or canted state, 0.02 meV per spin below this order. That gain is 11.9% of the cooled state's energy. In that state the Cr–Cr pairs at 6.22 Å that are parallel in this order have a mean cosine of −0.14, and the Cr–Cr pairs at 6.22 Å that are opposed in this order have a mean cosine of −0.64.", "In a classical Monte Carlo (UppASD) the cooled state orders at 0.42 K, against 1.3 K in mean field. Since that state isn't the collinear order that was calculated, neither of its temperatures is given as a value.", "The remaining notes are on the crystal's structure and ground state.", "The magnetic order is undecided, since the lowest states are too close to rank with confidence."]}, "run_times": {"this_property": ["r²SCAN+U single point, 7 runs (36 atoms, spin-polarised): from 8 s (16 k-points) to 30 s (12 k-points) on 16 vCPUs (Intel Xeon), summing to 1.9 min.", "r²SCAN+U single point, 2 runs (18 atoms, 32 k-points, spin-polarised): 31 to 36 s each on 4 vCPUs (Intel Xeon).", "UppASD, classical Heisenberg Monte Carlo temperature scan with the model's ground state (4 spins and 24 couplings per cell, supercells of some thousands of spins): 27 s on 16 vCPUs (AMD EPYC).", "Together these used 42 vCPU-minutes."]}}